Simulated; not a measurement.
{"formula": "Na2Sc2NpSe6", "space_group": "C2/m", "property": "orbital make-up of the electronic states", "method": {"name": "r²SCAN+rVV10, with Löwdin's projections of the states", "program": "our DFT code", "known_error": "In our tests on 61 crystals, our DFT code and VASP agreed within 0.05 eV on a centre and 1 point on a share nine times in ten, but another choice of orbitals often changes a share by 10 to 60% of itself, and typically moves a centre by 0.1 eV, or by 0.3 for an early metal's d and 0.7 for a metal's p."}, "notes": ["Our DFT code projects the states on free atoms' orbitals, made orthogonal by Löwdin's method, and our own script averages over energy, so counts and shares are approximate.", "A shell's centre is the mean energy of the middle 80% of its filled states, over all its element's atoms, and its marks are the means around their 10% and 90% points. Its count includes its share of the bonds, so a formally empty shell has one too.", "In reality the 5f states of Np are much changed by spin–orbit coupling and by correlation, which are left out, so their figures are only a rough guide.", "The shares of the highest filled and the lowest empty state are means over any states that are degenerate with them. Those within 0.3 eV can differ, since a flatter band nearby can outweigh that state.", "The rest of the states lies in shells that aren't named, such as most elements' outer s, or in no orbital, as between the atoms. Most metals' empty p shells aren't projected on, so their neighbours' counts and shares take in part of that weight.", "The d shells of Sc and Np are wide enough to take in part of the neighbours' states, so their weight in the filled states can be too high.", "These states are calculated without spin–orbit coupling, which would split Se 4p.", "The remaining notes are on the crystal's structure and ground state.", "A partly filled 5f shell has several states in r²SCAN, and a calculation can end in one that is up to 0.1 eV per atom above the lowest, with another gap and another ranking of the magnetic orders.", "The ground state's moments on neptunium are the spins alone, without the orbital moments that spin–orbit coupling brings. The real moments on neptunium, and their order, may be quite different, or they may vanish.", "r²SCAN puts the filled 5f levels of neptunium too high and the empty ones too low, so the real gap may be much wider than r²SCAN's.", "r²SCAN+rVV10 can choose the wrong magnetic order, or give one to a crystal that really has none."], "values": {"filled_shells": {"Sc 3d": {"electrons_per_atom": 1.6, "centre_eV": null, "lower_mark_eV": null, "upper_mark_eV": -0.9}, "Np 6d": {"electrons_per_atom": 2.4, "centre_eV": null, "lower_mark_eV": null, "upper_mark_eV": -1.3}, "Np 5f": {"electrons_per_atom": 4.0, "centre_eV": -0.48, "lower_mark_eV": -1.6, "upper_mark_eV": -0.1}, "Se 4p": {"electrons_per_atom": 4.7, "centre_eV": -1.75, "lower_mark_eV": -3.1, "upper_mark_eV": -0.6}}, "shares_within_0.3_eV_of_the_valence_band_top_percent": {"Np 5f": 66, "Se 4p": 30, "Sc 3d": 2, "the rest": 1}, "shares_within_0.3_eV_of_the_conduction_band_bottom_percent": {"Np 5f": 74, "Se 4p": 12, "Sc 3d": 11, "the rest": 2}, "shares_of_the_highest_filled_state_percent": {"Np 5f": 67, "Se 4p": 29, "Sc 3d": 2, "Np 6d": 1, "the rest": 1}, "shares_of_the_lowest_empty_state_percent": {"Np 5f": 77, "Sc 3d": 14, "Se 4p": 5, "the rest": 3}}, "structure": {"cell": {"a": 6.839, "b": 11.917, "c": 7.24, "beta": 108.26}, "sites": [["Na", "4g", 0, 0.1646, 0], ["Sc", "4h", 0, 0.333, 0.5], ["Np", "2c", 0, 0, 0.5], ["Se", "4i", 0.2701, 0, 0.2765], ["Se", "8j", 0.2446, 0.1716, 0.7231]], "relaxed_in": "r²SCAN+rVV10", "starting_structure": "a calculated one from the Alexandria database"}, "ground_state": {"method": "r²SCAN+rVV10", "program": "our DFT code", "energy_above_hull_meV_per_atom": 31, "magnetic_order": "antiferromagnetic"}, "notes_on_the_results": {"notes": ["Part of Sc 3d lies far down, among the s bands, which pull its lower mark down to −7.5 eV, and can pull its centre too, which comes out at −1.94 eV, so neither is given as a value.", "Part of Np 6d lies far down, among the s bands, which pull its lower mark down to −11.9 eV, and can pull its centre too, which comes out at −3.65 eV, so neither is given as a value.", "Energies are from the valence-band top, and states are counted down to −12 eV, or −17 for Sc 3d, Np 6d and Se 4p. A shell may have gaps between its marks, so its centre is a mean and needn't be a level. Weight in a distant band can pull a mark far out, and the centre too."]}, "run_times": {"this_property": ["Our DFT code, r²SCAN+rVV10 single point with density of states (22 atoms, 48 k-points, 360-point k-mesh for the density of states, spin-polarised): 5.2 min on 16 vCPUs (Intel Xeon)."]}}